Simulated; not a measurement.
{"formula": "Cu3VS4", "space_group": "P-43m", "property": "the electronic and static permittivities, Born charges and optical vibrations at Γ", "method": {"name": "the dielectric response, starting from the crystal as relaxed in revPBE+D3", "program": "our DFT code", "run_in": "revPBE+D3", "as_run": ["Our DFT code calculated the response to a field and the vibrations at Γ by perturbation theory in revPBE+D3, for the relaxed crystal."], "by_quantity": ["birefringence: revPBE+D3, of the electrons alone, at long wavelengths; in size", "refractive index: revPBE+D3, of the electrons alone, at long wavelengths"], "in_general": "Perturbation theory gives the electronic permittivity and, except in most magnets, the Born charges. Where it can't take the ground state's functional, another stands in. Harmonic vibrations give the ions' part. Against measurements, r²SCAN's electronic permittivity was typically 5% off (HSE06's 2%), at worst 31% high or 66% low, and the top frequency 3%. Across 120 crystals, r²SCAN's static permittivity was typically 4% off below 20, and 21% above. Our DFT code gives the electrons' response and force constants. A repeat uses VASP. Our own scripts take slopes where runs give only forces or Berry phases, impose symmetry and sum rules, find the modes, and apply Gonze and Lee's formulas.", "caveats": ["In our tests r²SCAN's ε∞ was 7% above measurement in GaAs, but 29% in Cu₂O, whose band edge has d states."]}, "notes": ["Our DFT code calculated the response to a field and the vibrations at Γ by perturbation theory in revPBE+D3, for the relaxed crystal."], "caution": "Some of these results are doubtful; see the notes after them.", "values": {"electronic_permittivity": 7.95, "static_permittivity": 8.4, "refractive_index": 2.819, "birefringence": 0, "lowest_optical_vibration_at_Γ_in_cm⁻¹": 85, "highest_vibration_at_Γ_without_the_longitudinal_shift_in_cm⁻¹": 439, "highest_vibration_at_Γ_with_the_longitudinal_shift_in_cm⁻¹": 446}, "structure": {"cell": {"a": 5.249}, "sites": [["Cu", "3c", 0, 0.5, 0.5], ["V", "1b", 0.5, 0.5, 0.5], ["S", "4e", 0.2548, 0.2548, 0.2548]], "relaxed_in": "revPBE+D3", "starting_structure": "a measured one from the Crystallography Open Database"}, "notes_on_the_results": {"notes": ["Electronic permittivity ε∞, with the ions held: 7.95. Well below the gap and above the vibrations, the mean gives a refractive index of 2.819. In revPBE+D3, whose gaps are usually too narrow, the least direct gap is only 1.44 eV, so the index and the figures that follow from it may be too large. In our tests r²SCAN's ε∞ was 7% above measurement in GaAs, but 29% in Cu₂O, whose band edge has d states.", "Born charges in e, as means over directions: Cu +0.14 (principal values −0.17, +0.29 and +0.29), V +1.32, S −0.44 (principal values −1.71, +0.20 and +0.20).", "Static permittivity, with the ions free and the cell held: 8.35. Of the 0.41 that the ions add to the mean, 0.23 comes from the vibration at 439 cm⁻¹ (kinetic energy 51% V and 43% S) and 0.14 from that at 226 cm⁻¹ (45% S, 30% Cu and 25% V). The polar vibrations' mean frequency, weighted by what each adds and taken over inverse squares, is 307 cm⁻¹.", "Optical vibrations at Γ, without the longitudinal shift, in cm⁻¹: 85 (×3), 174* (×3), 226* (×3), 308 (×3), 315* (×3), 330 (×2), 377, 439* (×3). Those marked * are infrared-active. The lowest one's kinetic energy is 81% Cu and 19% S, and the highest one's 51% V and 43% S. With the field that a long polar wave brings, the highest frequency in any direction is 446 cm⁻¹."], "on_the_method": {"caveats": ["In revPBE+D3, whose gaps are usually too narrow, the least direct gap is only 1.44 eV, so the index and the figures that follow from it may be too large."]}}, "run_times": {"this_calculation": ["Our DFT code, revPBE+D3 DFPT Γ-point phonons, permittivity and Born charges with their ground state (8 atoms, 256 k-points, 256-point k-mesh for the field's response in a reduced basis, 600-point k-mesh for the sum of the electric susceptibility): 1.8 min on 16 vCPUs (Intel Xeon)."]}}